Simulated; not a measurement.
{"subject": "4H-SiC with Bi on 6.25% of the Si sites (3.0×10²¹ cm⁻³)", "series": ["Dopants on 6.25% of the Si sites of 4H-SiC (3.0×10²¹ cm⁻³)", "Bi on Si in 4H-SiC"], "host": {"name": "4H-SiC", "space_group": "P6_3mc", "conventional_vectors_ang": {"a": [1.539, -2.665, 0.0], "b": [-3.078, 0.0, 0.0], "c": [0.0, 0.0, -10.077]}, "about": "Its lattice was relaxed beforehand in our DFT code, with r²SCAN.", "conduction_edge_at": "M", "valence_edge_at": "Γ"}, "cell": {"about": "One neutral dopant in a periodic cell with the undoped lattice, so the dopants form an ordered array, all of them substitutional, with no pairs, clusters or compensating defects. It doesn't show whether so much can be dissolved, or how much of it would be active in a real sample. In particular, one neutral dopant can't form a negative DX centre by taking another's electron.", "formula": "Si15C16Bi", "nearest_dopants_apart_ang": 6.2, "vectors_ang": [[6.156, 0.0, 0.0], [-3.078, 5.331, 0.0], [0.0, 0.0, 10.077]]}, "structure": {"method": "r²SCAN in VASP 6.6.1 (our patched build), on a k-mesh of 4×4×4, shifted off Γ, with our own optimiser. PBEsol first relaxed 12 starts with no symmetry in a cell of 72 atoms: the dopant on each of the 2 distinct sites, and on the best one or two, with its neighbours moved out or in, with a bond broken in either of two ways, and shaken. r²SCAN then relaxed the lowest few there, each with the symmetry that it nearly had, and the best once more with no symmetry and a bond stretched. The lowest, and up to three others that might be lower at this concentration, were then relaxed in this cell. A form with less symmetry is taken only if it's lower by about 0.03 eV. In r²SCAN, a dopant whose valence differs from the replaced atom's began with a moment, and unless one is given lost it, or was lower without it. A hybrid's own relaxation, which wasn't run, might trap a carrier that this leaves free.", "site": "Si 2a, beside 4 C (quasi-cubic)", "point_group": "3m", "keeps_the_site's_symmetry": true, "dopant's_move_ang": 0.05, "bonds_ang": ["C 2.125", "C 2.125", "C 2.125", "C 2.159"], "the_replaced_atom's_bonds_ang": ["C 1.883", "C 1.883", "C 1.883", "C 1.889"], "atoms_near_the_dopant_ang": ["Bi 0.000 0.000 0.000", "C 0.000 -1.978 -0.777", "C -1.713 0.989 -0.777", "C 1.713 0.989 -0.777", "C 0.000 0.000 2.159"], "other_forms": [{"energy_over_it_eV": 0.13, "site": "Si 2b, beside 4 C (hexagonal)", "point_group": "3m", "keeps_the_site's_symmetry": true, "dopant's_move_ang": 0.02, "bonds_ang": ["C 2.115", "C 2.115", "C 2.115", "C 2.140"]}], "notes": ["Another site or form lies close, and the other methods might prefer it."]}, "lattice_strain": {"method": "r²SCAN in VASP 6.6.1 (our patched build): the doped cell's stress, less the undoped cell's and corrected for the plane waves' cutoff and the forces left on its atoms, over the host's stiffness. This is the strain that would free the cell, to first order, averaged over the dopant's orientations. It includes the free carriers' own effect. The bands below are at the undoped lattice, and the gap's further change is the undoped host's under this strain, in r²SCAN.", "known_error": "Against measured lattices, for 17 dopants in Si, Ge, diamond, GaAs, GaSb and two oxides, the median error in the strain over the dopants' density was 0.25 Å³, or 9%, with every sign right, which passed our check. In those oxides, Nb's in SrTiO₃ was 1% too large, and Sn's in In₂O₃ 37% too small. It has no layered host.", "mean_linear_strain_percent": 1.501, "by_axis_percent": {"across c": 1.425, "along c": 1.653}, "linear_strain_over_the_dopants'_density_ang3": 4.96, "gap's_further_change_eV": -0.035}, "bands": {"method": "Each method is a self-consistent run in VASP 6.6.1 (our patched build) on the structure above, with a Gaussian smearing of 0.08 eV and no spin–orbit coupling. Our own script unfolds its orbitals by projecting them on the host's Bloch states. A doped cell's band edge is where most of the weight of the host's edge state has gone, so the dopant's own states may lie in the gap beyond it. Where the dopant splits degenerate states, an edge or valley is the mean of those that fold onto one k-point of the cell. Changes are from the same cell with no dopant, and an edge's own shift is against the mean potential at the cores of the host's atoms beyond the dopant's neighbours. A share on an atom is that of the weight within all the atoms' spheres. Carriers count as free where over half of their orbital (or 35%, if that gives a whole number of them) lies on the host's few states nearest the edge, or nearly all on its nearest dozen, and the edge itself holds some. Two filled orbitals that share one such state evenly count as one. The plane waves reach 430 eV, with the PAW files Bi_d_GW, C_GW and Si_GW. The undoped host's Fermi surface for that many carriers comes from fine k-meshes of its primitive cell, in the same method, at 0 K, and gives the rigid bands' values. The unfolded band's shift and slope at 4 pairs of k-points then give the values with the dopant, and those with the same carriers in a uniform background in its place. Those points lie away from the array's Bragg planes, on HSE06's surface for the nearest of 0.5, 1, 2 or 3 carriers in the cell. An ordered array also slows an orbital just by mixing in the host's states that it folds nearby, as a random alloy wouldn't. So the slope is divided by that which the same mixture of up to 14 of the nearest would have in the rigid bands. The Fermi level and the edges keep the array's repulsion between those states, except among nearly level ones, whose mean is taken. The optical mass is ne²/ε₀ωp², with ωp unscreened, so a measured plasma edge lies lower by about √ε∞. It has no enhancement by phonons. None of these functionals has the carriers' dynamical screening, which narrows a real doped crystal's gap, and only the hybrid has part of their exchange. Levels are from the doped cell's valence edge, and their ranges are over the k-points that were run. The dopant's own are the states with over a quarter of their weight on it, within the energies that were looked at. For these levels, an edge that isn't well defined is taken as the undoped cell's, aligned by the potential at the cores, or, in a cell with no free carriers or partly filled band, as its lowest empty level, if that is higher.", "known_error": "The masses missed our check against measured plasma energies: for 10 pairs of host and dopant, HSE06's median error was 32%, and the meta-GGAs' 19 to 34%. In HSE06, Mo in In₂O₃ got no mass, and counts as a miss. P in Ge was within 1%, Sn in In₂O₃ about 10% too light, C in GaAs 45% too heavy, and Nb in SrTiO₃ 65% too light. Two labs' masses for Al in ZnO themselves differ by a factor of 1.8. The rise of the absorption edge, or of the Fermi level over the valence edge, missed our check: for 10 donors in oxides and GaN, HSE06's was always above the measured one, by a median of 0.24 eV, or 82%, and the meta-GGAs' by 0.23 to 0.29 eV. It had the right order in 39 of the 41 pairs of one lab's samples that differ by over 0.05 eV. The gap's narrowing by carriers missed our check: for Si in β-Ga₂O₃ and Zn in GaAs, HSE06 gave only about 12% of that inferred from measurements, and the meta-GGAs about 5%. Which of a dopant's carriers are bound, and its own levels, weren't checked against measurements, and one dopant in a cell can't be a mixture of charge states. Mo on 6.25% of In₂O₃'s In sites has no free electrons here in HSE06, though measured Mo-doped films have 2 to 5×10²⁰ cm⁻³. In our tests on F in ZnO and Al in Si, a cutoff of 620 eV with finer grids moved the meta-GGAs' change of gap, Fermi level and mass by at most 1%. For Al in 54 atoms of Si, a finer k-mesh moved HSE06's by 3%, 1% and under 1%. The array's shape matters. For 147 dopants in two shapes of cell, scaled to one concentration, r²SCAN's change of gap differed by a median of 0.012 eV (28% of it), and for one in ten by over 0.04 eV, or more than its own size. Between two shapes of cell, for 120 donors and acceptors in r²SCAN, the dopant's effect on the Fermi level differed by a median of 0.006 eV (2% of its depth), and for one in ten by over 0.04 eV (9%). Its effect on the mass differed by under 4% of the mass for nine in ten.", "HSE06, a screened hybrid": {"k_mesh": "3×3×3, through Γ", "spin": "It was run without spin.", "outcome": "Each dopant gives 1 free electron to the host's conduction band, or 3.0×10²¹ cm⁻³.", "undoped_gap_eV": 3.137, "conduction_edge": {"note": "It isn't well defined, since the dopant spreads its weight over levels that lie well apart.", "split_between": [{"shift_eV": -1.043, "weight_percent": 12}, {"shift_eV": -0.193, "weight_percent": 63}, {"shift_eV": -0.071, "weight_percent": 15}]}, "valence_edge": {"shift_eV": -0.044, "weight_kept_percent": 86, "on_the_dopant_percent": 6.6}, "free_electrons": {"undoped_in_a_uniform_background": {"gap_change_eV": -0.092, "fermi_level_above_the_conduction_edge_eV": 0.561, "optical_mass_in_electron_masses": 0.481, "unscreened_plasma_energy_eV": 2.94}, "undoped_with_rigid_bands": {"fermi_level_above_the_conduction_edge_eV": 0.547, "optical_mass_in_electron_masses": 0.496, "optical_mass_by_axis": {"across c": 0.376, "along c": 1.36}, "unscreened_plasma_energy_eV": 2.9, "states_at_the_fermi_level_per_eV_cm3": 1.1e+22}}, "notes": ["We couldn't follow the unfolded band at the sampled k-points, where the dopant mixes strongly with it or another band crosses it, so it's given no Fermi level or mass."]}, "r²SCAN, a meta-GGA": {"k_mesh": "6×6×6, shifted off Γ", "spin": "It was started with a moment, and lost it.", "outcome": "The dopant mixes so strongly with the host's conduction band that its electrons are neither clearly free nor clearly bound, so they are given no number, Fermi level or mass.", "undoped_gap_eV": 2.605, "conduction_edge": {"note": "It isn't well defined, since the dopant spreads its weight over levels that lie well apart.", "split_between": [{"shift_eV": -0.93, "weight_percent": 12}, {"shift_eV": -0.136, "weight_percent": 63}, {"shift_eV": -0.014, "weight_percent": 14}]}, "valence_edge": {"shift_eV": -0.041, "weight_kept_percent": 85, "on_the_dopant_percent": 6.4}, "dopant's_own_levels": [{"shell": "s", "lies": "in the conduction band", "mean_eV": 2.98, "range_eV": [1.75, 3.42], "filled_percent": 35, "on_the_dopant_percent": 33}], "energies_looked_at_eV": [-1.1, 6.1]}, "TASK, a meta-GGA made for band gaps": {"k_mesh": "6×6×6, shifted off Γ", "spin": "It was started with a moment, and lost it.", "outcome": "The dopant mixes so strongly with the host's conduction band that its electrons are neither clearly free nor clearly bound, so they are given no number, Fermi level or mass.", "undoped_gap_eV": 2.955, "conduction_edge": {"note": "It isn't well defined, since the dopant spreads its weight over levels that lie well apart.", "split_between": [{"shift_eV": -1.112, "weight_percent": 11}, {"shift_eV": -0.156, "weight_percent": 63}, {"shift_eV": 0.02, "weight_percent": 15}]}, "valence_edge": {"shift_eV": -0.017, "weight_kept_percent": 83, "on_the_dopant_percent": 7.2, "split_between": [{"shift_eV": -0.524, "weight_percent": 8}, {"shift_eV": -0.017, "weight_percent": 83}]}, "dopant's_own_levels": [{"shell": "s", "lies": "in the conduction band", "mean_eV": 3.36, "range_eV": [1.9, 4.22], "filled_percent": 34, "on_the_dopant_percent": 34}], "energies_looked_at_eV": [-0.9, 6.5]}, "LAK, a meta-GGA made for gaps and bonding": {"k_mesh": "6×6×6, shifted off Γ", "spin": "It was started with a moment, and lost it.", "outcome": "The dopant mixes so strongly with the host's conduction band that its electrons are neither clearly free nor clearly bound, so they are given no number, Fermi level or mass.", "undoped_gap_eV": 3.008, "conduction_edge": {"note": "It isn't well defined, since the dopant spreads its weight over levels that lie well apart.", "split_between": [{"shift_eV": -1.03, "weight_percent": 12}, {"shift_eV": -0.172, "weight_percent": 63}, {"shift_eV": -0.035, "weight_percent": 14}]}, "valence_edge": {"shift_eV": 0.0, "weight_kept_percent": 82, "on_the_dopant_percent": 8.2, "split_between": [{"shift_eV": -0.485, "weight_percent": 9}, {"shift_eV": 0.0, "weight_percent": 82}]}, "dopant's_own_levels": [{"shell": "s", "lies": "in the conduction band", "mean_eV": 3.25, "range_eV": [2.01, 3.71], "filled_percent": 37, "on_the_dopant_percent": 34}], "energies_looked_at_eV": [-1.2, 6.5]}}, "run_times": ["PBEsol relaxation of a doped cell in VASP, 12 runs (72 atoms): 142 to 376 s each on 8 vCPUs (AMD EPYC, Intel Xeon).", "r²SCAN relaxation of a doped cell in VASP, 3 runs (72 atoms): 723 to 2,068 s each on 32 vCPUs (AMD EPYC, Intel Xeon).", "r²SCAN relaxation of a doped cell in VASP, 2 runs (32 atoms): 420 to 431 s each on 8 vCPUs (AMD EPYC).", "r²SCAN bands of the doped cell in VASP, 2 runs (32 atoms): 277 to 412 s each on 16 vCPUs (AMD EPYC).", "r²SCAN relaxation of a doped cell in VASP (32 atoms): 146 s on 16 vCPUs (AMD EPYC).", "r²SCAN stress of the doped cell in VASP (32 atoms): 685 s on 16 vCPUs (Intel Xeon).", "r²SCAN stress of the undoped cell in VASP (32 atoms): 356 s on 8 vCPUs (AMD EPYC).", "r²SCAN bands of the undoped cell in VASP (32 atoms): 197 s on 16 vCPUs (AMD EPYC).", "r²SCAN bands of the undoped cell with carriers in a uniform background in VASP (32 atoms): 223 s on 16 vCPUs (Intel Xeon).", "TASK bands of the doped cell in VASP (32 atoms): 612 s on 16 vCPUs (AMD EPYC).", "TASK bands of the undoped cell in VASP (32 atoms): 255 s on 16 vCPUs (AMD EPYC).", "TASK bands of the undoped cell with carriers in a uniform background in VASP (32 atoms): 181 s on 16 vCPUs (AMD EPYC).", "LAK bands of the doped cell in VASP (32 atoms): 402 s on 16 vCPUs (AMD EPYC).", "LAK bands of the undoped cell in VASP (32 atoms): 255 s on 16 vCPUs (AMD EPYC).", "LAK bands of the undoped cell with carriers in a uniform background in VASP (32 atoms): 226 s on 16 vCPUs (AMD EPYC).", "HSE06 bands of the doped cell in VASP (32 atoms): 1,860 s on 32 vCPUs (AMD EPYC).", "HSE06 bands of the undoped cell in VASP (32 atoms): 1,070 s on 32 vCPUs (Intel Xeon).", "HSE06 bands of the undoped cell with carriers in a uniform background in VASP (32 atoms): 772 s on 32 vCPUs (AMD EPYC)."]}